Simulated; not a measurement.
{"conductor": "Au (fcc)", "space_group": "Fm-3m (225)", "shape": "a free-standing (111) film", "atoms_in_the_bare_cut's_repeat": "Au2", "nominal_thickness_nm_at_r²SCAN's_lattice": 0.48, "series": ["The (111) films of Au (fcc)"], "about": "The ballistic conductance counts the channels that are open along the current, with the atoms at rest. It's the most that this perfect periodic structure could pass, with ideal contacts, and isn't a resistivity: a real line conducts far less once it's longer than a mean free path, and roughness can scatter its surface's states most.", "method": "Plane-wave PAW DFT in VASP, in r²SCAN, PBEsol, RPBE and PBEsol+SOC, at 450 eV, with the datasets Au, about 15 Å of vacuum and no dipole correction. The structure is r²SCAN's, and in PBEsol and RPBE it's scaled evenly to that method's own bulk volume, without being relaxed again. PBEsol+SOC adds spin–orbit coupling to PBEsol's converged potential, without further self-consistency. The self-consistent run, which gives the work function, has a Gaussian smearing of 0.06 eV, and k-points that span 160 Å or more. In its fixed potential we took the bands and their slopes at 282 k-points in r²SCAN, on a mesh that is 2 times as fine near the Fermi level. Our own script then continued each level linearly across its cell of that mesh, found the chemical potential at 300 K, and averaged the number of open channels over the electrons' energies. The bulk's values are calculated likewise, along the same direction. The nominal thickness is that of a layer that holds the conductor's atoms at the bulk's mean volume for an atom. The excess energy is at 0 K, over as much of the bulk crystal as its atoms make. 1 fΩ m² is 10⁻¹⁵ Ω m², and one quantum is 77.5 µS.", "structure_found_by": "It's a flat cut through the crystal. It keeps r²SCAN's bulk lattice along its plane, in the shortest repeat. PBEsol relaxed all its atoms, both as cut and from a shaken start with no symmetry. The shaken one ended no lower, to within 3 meV, so r²SCAN then relaxed the other. Longer repeats and other packings weren't searched, so it needn't be the lowest form, and a real film might reconstruct or break up. r²SCAN's relaxation has 0.1 eV of smearing, and k-points that span 40 Å or more. With those it also tried a start with parallel moments and one with mixed signs. No moment of 0.1 μB stayed that lowers the cell by 3 meV, so the final runs start with no spin.", "tests": "Our sums gave free electrons' exact conductance within 1% in one, two and three dimensions, but they can miscount at a node or a small gap, usually upwards, unless the mesh there is very fine. Several metals' bulk conductances are within about 1% of those that a second code, our DFT code, gave by another method, and CoSi's and CuAl2's within 3%. A finer mesh moved most tested bulks' by at most about 1%. In seven films, of Cu, Ru, Mo, NiAl, MoP, CoSi and NbAs, a cutoff of 600 eV, 5 Å more vacuum, denser k-points or a finer mesh for the bands moved r²SCAN's conductance by at most 1.1%, its excess energy by 0.4% and its work function by 0.03 eV (0.7%). ", "lab_check": "The conductance hasn't been checked against measurements. The work functions missed our check, on 24 clean faces of ten elements, in films of 1.5 nm or more, against Derry, Kern and Worth's recommended values (as arXiv:1902.07811 quotes them). On average r²SCAN's were 0.28 eV (5.9%) off, PBEsol's 0.20 eV (4.2%) and RPBE's 0.41 eV (8.7%), mostly too low, where our mark was 5%. Their changes between faces were 38 to 43% off, against a mark of 35%, though about 89% had the right sign.", "results": {"r²SCAN": {"ballistic_conductance_along": {"[10-1]": {"in_quanta_of_2e2_over_h_per_nm_of_width": 6.07, "per_area_of_the_cross_section_per_fOhm_m2": 0.987, "the_bulk's_per_fOhm_m2": 0.902, "over_the_bulk's": 1.09, "quanta_with_the_chemical_potential_shifted_by_eV": {"-0.2": 5.7, "-0.1": 5.99, "+0.1": 6.16, "+0.2": 5.95}, "conductivity_over_the_bulk's_if_all_states_had_one_lifetime": 1.06}, "[1-21]": {"in_quanta_of_2e2_over_h_per_nm_of_width": 5.64, "per_area_of_the_cross_section_per_fOhm_m2": 0.916, "the_bulk's_per_fOhm_m2": 0.865, "over_the_bulk's": 1.06, "quanta_with_the_chemical_potential_shifted_by_eV": {"-0.2": 5.3, "-0.1": 5.56, "+0.1": 5.71, "+0.2": 5.54}, "conductivity_over_the_bulk's_if_all_states_had_one_lifetime": 1.06}}, "density_of_states_at_the_chemical_potential_per_eV_and_atom_of_the_conductor": 0.297, "the_bulk's_density_of_states": 0.27, "work_function_eV": 5.45, "excess_energy_eV_per_atom": 0.395, "excess_energy_per_nominal_surface_J_m2": 0.86}, "PBEsol": {"lengths_scaled_by": 0.9891, "ballistic_conductance_along": {"[10-1]": {"in_quanta_of_2e2_over_h_per_nm_of_width": 6.19, "per_area_of_the_cross_section_per_fOhm_m2": 1.02, "the_bulk's_per_fOhm_m2": 0.918, "over_the_bulk's": 1.11, "quanta_with_the_chemical_potential_shifted_by_eV": {"-0.2": 5.72, "-0.1": 6.08, "+0.1": 6.28, "+0.2": 6.09}, "conductivity_over_the_bulk's_if_all_states_had_one_lifetime": 1.06}, "[1-21]": {"in_quanta_of_2e2_over_h_per_nm_of_width": 5.72, "per_area_of_the_cross_section_per_fOhm_m2": 0.94, "the_bulk's_per_fOhm_m2": 0.883, "over_the_bulk's": 1.06, "quanta_with_the_chemical_potential_shifted_by_eV": {"-0.2": 5.31, "-0.1": 5.62, "+0.1": 5.79, "+0.2": 5.62}, "conductivity_over_the_bulk's_if_all_states_had_one_lifetime": 1.06}}, "density_of_states_at_the_chemical_potential_per_eV_and_atom_of_the_conductor": 0.319, "the_bulk's_density_of_states": 0.284, "work_function_eV": 5.51, "excess_energy_eV_per_atom": 0.44, "excess_energy_per_nominal_surface_J_m2": 0.98}, "RPBE": {"lengths_scaled_by": 1.0173, "ballistic_conductance_along": {"[10-1]": {"in_quanta_of_2e2_over_h_per_nm_of_width": 5.96, "per_area_of_the_cross_section_per_fOhm_m2": 0.952, "the_bulk's_per_fOhm_m2": 0.873, "over_the_bulk's": 1.09, "quanta_with_the_chemical_potential_shifted_by_eV": {"-0.2": 5.48, "-0.1": 5.83, "+0.1": 6.05, "+0.2": 6.05}, "conductivity_over_the_bulk's_if_all_states_had_one_lifetime": 1.05}, "[1-21]": {"in_quanta_of_2e2_over_h_per_nm_of_width": 5.54, "per_area_of_the_cross_section_per_fOhm_m2": 0.885, "the_bulk's_per_fOhm_m2": 0.836, "over_the_bulk's": 1.06, "quanta_with_the_chemical_potential_shifted_by_eV": {"-0.2": 5.1, "-0.1": 5.43, "+0.1": 5.63, "+0.2": 5.63}, "conductivity_over_the_bulk's_if_all_states_had_one_lifetime": 1.05}}, "density_of_states_at_the_chemical_potential_per_eV_and_atom_of_the_conductor": 0.326, "the_bulk's_density_of_states": 0.295, "work_function_eV": 5.26, "excess_energy_eV_per_atom": 0.24, "excess_energy_per_nominal_surface_J_m2": 0.5}, "PBEsol+SOC": {"lengths_scaled_by": 0.9891, "ballistic_conductance_along": {"[10-1]": {"in_quanta_of_2e2_over_h_per_nm_of_width": 6.22, "per_area_of_the_cross_section_per_fOhm_m2": 1.02, "the_bulk's_per_fOhm_m2": 0.917, "over_the_bulk's": 1.12, "quanta_with_the_chemical_potential_shifted_by_eV": {"-0.2": 5.72, "-0.1": 6.07, "+0.1": 6.31, "+0.2": 6.13}, "conductivity_over_the_bulk's_if_all_states_had_one_lifetime": 1.05}, "[1-21]": {"in_quanta_of_2e2_over_h_per_nm_of_width": 5.73, "per_area_of_the_cross_section_per_fOhm_m2": 0.941, "the_bulk's_per_fOhm_m2": 0.884, "over_the_bulk's": 1.07, "quanta_with_the_chemical_potential_shifted_by_eV": {"-0.2": 5.29, "-0.1": 5.6, "+0.1": 5.8, "+0.2": 5.65}, "conductivity_over_the_bulk's_if_all_states_had_one_lifetime": 1.05}}, "density_of_states_at_the_chemical_potential_per_eV_and_atom_of_the_conductor": 0.345, "the_bulk's_density_of_states": 0.3}}, "agreement_on_the_conductance_per_area": {"[10-1]": {"range_across_methods_as_percent_of_their_mean": 7, "it_is": "above the bulk's in every method"}, "[1-21]": {"range_across_methods_as_percent_of_their_mean": 6, "it_is": "above the bulk's in every method"}}, "inside_the_film": {"about": "In r²SCAN. The shares of the conductance along [10-1] weigh each state by its projections on the atoms' spheres, which favour d orbitals.", "layers": 2, "spacings_of_the_top_layers_in_the_bulk_and_here_A": [[2.383, 2.451]], "percent_of_the_conductance_by_layer_from_the_top": [["Au", 50.0], ["Au", 50.0]]}, "structure_in_r²SCAN": {"repeat_A": [[2.9184, 0.0, 0.0], [1.4592, 2.5274, 0.0]], "currents'_directions": {"[10-1]": [1.0, 0.0, 0.0], "[1-21]": [0.0, -1.0, 0.0]}, "atoms_A": [["Au", 1.459, 0.842, 7.474], ["Au", 0.0, 0.0, 9.926]]}, "run_times": ["r²SCAN relaxation of a bulk crystal, in VASP, 2 runs (1 atoms): 11 to 29 s each on 16 vCPUs (AMD EPYC, Intel Xeon).", "r²SCAN bands of a bulk crystal, in VASP (1 atoms): 140 s on 16 vCPUs (AMD EPYC).", "PBEsol relaxation of a bulk crystal, in VASP, 2 runs (1 atoms): 5 to 12 s each on 16 vCPUs (AMD EPYC).", "PBEsol bands of a bulk crystal, in VASP (1 atoms): 50 s on 16 vCPUs (AMD EPYC).", "RPBE relaxation of a bulk crystal, in VASP, 2 runs (1 atoms): 8 to 11 s each on 16 vCPUs (AMD EPYC).", "RPBE bands of a bulk crystal, in VASP (1 atoms): 76 s on 16 vCPUs (Intel Xeon).", "PBEsol bands with spin–orbit coupling of a bulk crystal, in VASP (1 atoms): 169 s on 16 vCPUs (Intel Xeon).", "PBEsol relaxation of a film, in VASP, 2 runs (2 atoms): 13 to 49 s each on 16 vCPUs (AMD EPYC).", "r²SCAN relaxation of a film, in VASP (2 atoms): 47 s on 16 vCPUs (AMD EPYC).", "r²SCAN single point of a film, in VASP, 2 runs (2 atoms): 51 to 67 s each on 16 vCPUs (AMD EPYC).", "r²SCAN bands of a film, in VASP (2 atoms): 209 s on 16 vCPUs (AMD EPYC).", "r²SCAN single point of a bulk crystal, in VASP (1 atoms): 728 s on 16 vCPUs (AMD EPYC).", "PBEsol bands of a film, in VASP (2 atoms): 102 s on 16 vCPUs (AMD EPYC).", "PBEsol single point of a bulk crystal, in VASP (1 atoms): 264 s on 16 vCPUs (AMD EPYC).", "RPBE bands of a film, in VASP (2 atoms): 204 s on 16 vCPUs (AMD EPYC).", "RPBE single point of a bulk crystal, in VASP (1 atoms): 327 s on 16 vCPUs (AMD EPYC).", "PBEsol bands with spin–orbit coupling of a film, in VASP (2 atoms): 239 s on 16 vCPUs (Intel Xeon)."]}